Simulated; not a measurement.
{"formula": "CuAl2Si2O7F2", "space_group": "Pnma", "property": "lattice thermal conductivity", "of": {"temperature_K": 600}, "method": {"name": "the phonons' Boltzmann equation with three-phonon, four-phonon and isotope scattering but none by spins, and wave-like tunnelling between branches, on forces from r²SCAN", "program": "The DFT code, phono3py 4.13 and FourPhonon 1.3, with our own scripts for the force constants", "known_error": "In our test of r²SCAN near 300 K on 44 crystals that are bonded in three dimensions, it lay typically 13% above single crystals' measured values and 50% above polycrystals', and one in ten was off by a factor of 2. None of those was a metal or a magnet, or held hydrogen."}, "notes": ["The crystal is taken as perfectly ordered, and any mixing of its elements on one kind of site, as in a solid solution, would usually lower the conductivity, and greatly if their masses differ widely.", "The conductivity is a mean over directions, for the perfect lattice as it is at 0 K, whether or not that survives to this temperature.", "The force constants were fitted to the forces in 36 randomly displaced supercells, with Born charges found by perturbation theory with PBEsol+U, on the crystal as relaxed in that, with a U of 7 eV on Cu.", "The forces are those of the antiferromagnetic state that was calculated, at 0 K. Heat that the spins carry is left out, and so is their scattering of phonons. That scattering would lower the lattice's part, above all where the spins are disordered. In our test at 300 K, MnF₂, MnO and MnTe, and NiO and Fe₂O₃ with a U, came out at 0.7 to 1.4 times their measured conductivities, but Cr₂O₃ at 3.4 times.", "The strongest bonds set the cubic forces' share, which says little of a loosely held atom.", "The carriers' medians are weighted by the heat that each mode carries, and that of the free path needn't be the product of the other two. These medians follow whichever modes still carry the heat, so more scattering can raise them.", "Branches are counted from the lowest at each wavevector.", "The phonons' mesh has 63 wavevectors, and a listed mode's share of the heat is that of all its equivalent wavevectors together. The modes nearest Γ also stand for the longer waves that the mesh misses, so their shares, and those of the lowest frequencies, depend on the mesh.", "Tunnelling between branches is in the conductivity, and is left out of the shares of the heat and of the medians.", "An element's sites are numbered in the order in which the structure lists them.", "The heat capacity and the diffusivity too are the vibrations' alone.", "Wavevectors q are in the reciprocal axes of the conventional cell.", "The remaining notes are on the crystal's structure and ground state.", "r²SCAN can choose the wrong magnetic order, or give one to a crystal that really has none."], "caution": "Some of these results are doubtful; see the notes after them.", "structure": {"cell": {"a": 8.866, "b": 14.056, "c": 4.757}, "sites": [["Cu", "4c", 0.1449, 0.25, 0.1381], ["Al", "8d", 0.1312, 0.0498, 0.0957], ["Si", "8d", 0.0616, 0.6464, 0.4044], ["O", "4c", 0.4753, 0.25, 0.7564], ["O", "8d", 0.0134, 0.5582, 0.2001], ["O", "8d", 0.0343, 0.1438, 0.3043], ["O", "8d", 0.2425, 0.6464, 0.4666], ["F", "8d", 0.2463, 0.5316, 0.8952]], "relaxed_in": "r²SCAN", "starting_structure": "a calculated one from the Materials Project"}, "values": {"conductivity_W_per_m_K": 6.3, "conductivity_by_axis_W_per_m_K": null, "isotopically_pure_conductivity_W_per_m_K": 6.4, "conductivity_in_100_nm_grains_W_per_m_K": 4.7, "frequency_below_which_heat_is_carried_in_100_nm_grains_cm-1": {"50%": 97, "90%": 336}, "percent_of_heat_by_the_lowest_three_branches_in_100_nm_grains": 52, "lattice_thermal_diffusivity_mm2_per_s": 1.8, "isochoric_heat_capacity_MJ_per_m3_K": 3.42, "heat_carriers": {"median_free_path_nm": 35, "median_speed_km_per_s": 4.2, "median_lifetime_ps": 8.0, "percent_of_heat_capacity_that_carries_half_the_heat": 0.5}, "frequency_below_which_heat_is_carried_cm-1": {"50%": 76, "90%": 268}, "percent_of_heat_by_frequency_cm-1": {"0 to 50": 10, "50 to 100": 57, "100 to 150": 12, "150 to 200": 6, "200 to 250": 3, "250 to 300": 2, "300 to 350": 2, "350 to 400": 2, "over 400": 5}, "percent_of_heat_by_branch": {"1": 29, "2": 26, "3": 9, "4": 3, "5": 4, "6": 1, "7 to 168": 28}, "modes_that_carry_the_most_heat": [{"branch": 1, "at": "q = (1/3, 1/3, 1/7)", "equivalent_wavevectors": 8, "frequency_cm-1": 77, "speed_km_per_s": 4.2, "lifetime_ps": 12, "percent_of_heat": 5.4}, {"branch": 1, "at": "q = (1/3, 0, 1/7)", "equivalent_wavevectors": 4, "frequency_cm-1": 67, "speed_km_per_s": 4.1, "lifetime_ps": 19, "percent_of_heat": 4.9}, {"branch": 2, "at": "q = (1/3, 1/3, 0)", "equivalent_wavevectors": 4, "frequency_cm-1": 76, "speed_km_per_s": 4.9, "lifetime_ps": 12, "percent_of_heat": 4.9}, {"branch": 2, "at": "q = (1/3, 1/3, 1/7)", "equivalent_wavevectors": 8, "frequency_cm-1": 89, "speed_km_per_s": 4.4, "lifetime_ps": 8.0, "percent_of_heat": 4.2}, {"branch": 2, "at": "q = (0, 1/3, 0)", "equivalent_wavevectors": 2, "frequency_cm-1": 41, "speed_km_per_s": 5.0, "lifetime_ps": 27, "percent_of_heat": 4.0}, {"branch": 1, "at": "q = (0, 1/3, 0)", "equivalent_wavevectors": 2, "frequency_cm-1": 36, "speed_km_per_s": 4.6, "lifetime_ps": 32, "percent_of_heat": 3.9}, {"branch": 1, "at": "q = (0, 1/3, 1/7)", "equivalent_wavevectors": 4, "frequency_cm-1": 58, "speed_km_per_s": 4.3, "lifetime_ps": 16, "percent_of_heat": 3.8}, {"branch": 2, "at": "q = (0, 0, 1/7)", "equivalent_wavevectors": 2, "frequency_cm-1": 51, "speed_km_per_s": 5.0, "lifetime_ps": 19, "percent_of_heat": 3.6}], "heat_capacity_weighted_anharmonic_linewidth_percent_of_frequency": 1.9, "cubic_forces_at_classical_thermal_displacements_percent_of_harmonic": 18, "four_phonon_percent_of_heat_carrying_phonons_scattering": 8, "tunnelling_percent_of_conductivity": 19}, "ground_state": {"method": "r²SCAN", "program": "dft", "energy_above_hull_meV_per_atom": 7, "magnetic_order": "antiferromagnetic"}, "notes_on_the_results": {"notes": ["The values by direction aren't settled, since the mesh of phonons is too coarse for them.", "The conductivity would be 8% higher without four-phonon scattering, and unchanged in the relaxation-time approximation.", "Our own correction for the longest sound waves, which phono3py's mesh samples poorly, gives 17% of the conductivity.", "The grains' walls are taken to scatter every phonon. The conductivity in grains includes 1.2 W/(m K) of tunnelling, which was calculated again with the walls' scattering added to the modes' widths.", "Tunnelling isn't calculated again for the mean values without four-phonon scattering and with one isotope of each element, but is held at 1.2 W/(m K).", "By the fitted force constants, the lowest optical mode at Γ is 99 cm⁻¹, moving the atoms mostly along c, with 33% of its kinetic energy on O (13% on O2 and 11% on O4), 27% on F, 27% on Al and 12% on Si; and the lowest mode of the waves that double the cell, at q = (0, 1/2, 0), is 54 cm⁻¹, moving the atoms mostly along a, with 34% of its kinetic energy on O (11% on O3), 20% on Cu, 17% on Al, 16% on Si and 12% on F. A mode can be low because its atoms are heavy, so these shares needn't show which atom is held most loosely.", "A separate calculation of its harmonic spectrum, by frozen waves, found no imaginary mode at its own wavevectors.", "The remaining notes are on the crystal's structure and ground state.", "Without a U, the gap in r²SCAN of a compound with moments on an open d shell can be several times too narrow."]}, "run_times": {"this_property": ["Drawing of randomly displaced supercells: 7 s on 4 vCPUs (Intel Xeon).", "r²SCAN single point, 40 runs (spin-polarised): from 27 s (168 atoms, 2 k-points) to 1.7 min (168 atoms, 2×2×2 k-mesh) on 16 vCPUs (AMD EPYC), summing to 38 min.", "PBEsol+U single point, 2 runs (56 atoms, 16 k-points, spin-polarised): 65 to 75 s each on 4 vCPUs (AMD EPYC).", "PBEsol+U single point (56 atoms, 72 k-points, spin-polarised): 65 s on 16 vCPUs (AMD EPYC).", "PBEsol+U search for the lowest filling of the orbitals (56 atoms, 6 k-points, spin-polarised, light settings): 75 s on 4 vCPUs (AMD EPYC).", "PBEsol+U relaxation (56 atoms, 16 k-points, spin-polarised, 8 steps): 65 s on 16 vCPUs (AMD EPYC).", "PBEsol+U single point with band energies, 2 runs (56 atoms, 72 k-points, spin-polarised): 1.8 min (bands at 26 k-points) and 2.7 min (bands at 87 k-points) on 16 vCPUs (AMD EPYC).", "PBEsol+U DFPT permittivity and Born charges with their ground state (56 atoms, 30 k-points, 48-point k-mesh for the field's response in a reduced basis, spin-polarised): 9.8 min on 32 vCPUs (AMD EPYC).", "phono3py and FourPhonon, phonon Boltzmann transport with three-phonon scattering and randomly sampled four-phonon processes, after a fit of force constants to given forces (56 atoms, 63 three-phonon q-points): 10 min on 16 vCPUs (Intel Xeon).", "Together these used 20 vCPU-hours."]}}